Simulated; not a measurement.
{"formula": "C8H11BF4N6O2", "space_group": "P-1", "property": "electric field gradients and quadrupole couplings", "method": {"name": "r²SCAN+rVV10", "program": "dft", "known_error": "In our tests on 74 crystals, 83 quadrupole couplings of various elements lay typically 10% from the measured ones, and within 25% four times in five, though small ones can be far off."}, "notes": ["The gradients are for atoms at rest. Vzz is the tensor's principal value of largest size. A coupling is the size of eQVzz/h, for the isotope's tabulated quadrupole moment Q (Stone, IAEA, INDC(NDS)-0833, 2021). A site's number counts its element's sites in the structure's order.", "Our tests had no ²H, and no ¹⁴N in a molecule. Where water or a CH₃, NH₃ or NH₄ group turns, a measured coupling is an average, and can be far smaller.", "The remaining notes are on the crystal's structure and ground state.", "In a crystal of molecules, the gap in r²SCAN+rVV10 was typically 35 to 45% narrower than by G₀W₀ in our tests."], "caution": "Some of these results are doubtful; see the notes after them.", "structure": {"cell": {"a": 8.022, "b": 8.483, "c": 9.309, "alpha": 112.43, "beta": 87.4, "gamma": 103.54}, "sites": [["C", "2i", 0.0733, 0.1007, 0.3179], ["C", "2i", 0.0882, 0.8032, 0.8315], ["C", "2i", 0.1095, 0.4046, 0.3737], ["C", "2i", 0.1542, 0.2776, 0.4075], ["C", "2i", 0.1892, 0.4079, 0.9357], ["C", "2i", 0.3478, 0.3163, 0.0791], ["C", "2i", 0.3713, 0.6211, 0.1521], ["C", "2i", 0.418, 0.4925, 0.1816], ["H", "2i", 0.0406, 0.5369, 0.769], ["H", "2i", 0.0391, 0.8397, 0.2761], ["H", "2i", 0.1148, 0.0615, 0.8591], ["H", "2i", 0.1662, 0.5425, 0.4352], ["H", "2i", 0.1992, 0.9862, 0.4184], ["H", "2i", 0.2509, 0.3086, 0.4971], ["H", "2i", 0.2303, 0.6759, 0.0033], ["H", "2i", 0.3403, 0.0585, 0.0283], ["H", "2i", 0.4199, 0.7595, 0.2204], ["H", "2i", 0.4803, 0.2103, 0.184], ["H", "2i", 0.5056, 0.5219, 0.2781], ["B", "2i", 0.414, 0.828, 0.5833], ["O", "2i", 0.0864, 0.3787, 0.8255], ["O", "2i", 0.1904, 0.8387, 0.9408], ["N", "2i", 0.0096, 0.6347, 0.7412], ["N", "2i", 0.0453, 0.9313, 0.796], ["N", "2i", 0.107, 0.9659, 0.3381], ["N", "2i", 0.2311, 0.2773, 0.9634], ["N", "2i", 0.2608, 0.5791, 0.0303], ["N", "2i", 0.3968, 0.1851, 0.0956], ["F", "2i", 0.2606, 0.8182, 0.5094], ["F", "2i", 0.3941, 0.673, 0.6134], ["F", "2i", 0.4449, 0.9711, 0.7255], ["F", "2i", 0.4491, 0.1606, 0.5129]], "relaxed_in": "r²SCAN+rVV10", "starting_structure": "a measured one from the Crystallography Open Database"}, "values": {"sites": {"C1": {"Vzz_1e21_V_per_m2": 3.16, "asymmetry": 0.93}, "C2": {"Vzz_1e21_V_per_m2": 2.3, "asymmetry": 0.54}, "C3": {"Vzz_1e21_V_per_m2": -3.97, "asymmetry": 0.84}, "C4": {"Vzz_1e21_V_per_m2": -1.26, "asymmetry": 0.59}, "C5": {"Vzz_1e21_V_per_m2": 2.39, "asymmetry": 0.65}, "C6": {"Vzz_1e21_V_per_m2": 3.38, "asymmetry": 0.5}, "C7": {"Vzz_1e21_V_per_m2": -3.83, "asymmetry": 0.86}, "C8": {"Vzz_1e21_V_per_m2": -1.06, "asymmetry": 1.0}, "H1": {"Vzz_1e21_V_per_m2": 2.38, "asymmetry": 0.23, "isotope": "2H", "quadrupole_coupling_size_MHz": 0.164, "highest_NQR_line_MHz": 0.133}, "H2": {"Vzz_1e21_V_per_m2": 2.7, "asymmetry": 0.21, "isotope": "2H", "quadrupole_coupling_size_MHz": 0.187, "highest_NQR_line_MHz": 0.15}, "H3": {"Vzz_1e21_V_per_m2": 1.88, "asymmetry": 0.31, "isotope": "2H", "quadrupole_coupling_size_MHz": 0.13, "highest_NQR_line_MHz": 0.108}, "H4": {"Vzz_1e21_V_per_m2": 2.69, "asymmetry": 0.05, "isotope": "2H", "quadrupole_coupling_size_MHz": 0.186, "highest_NQR_line_MHz": 0.142}, "H5": {"Vzz_1e21_V_per_m2": 3.39, "asymmetry": 0.14, "isotope": "2H", "quadrupole_coupling_size_MHz": 0.234, "highest_NQR_line_MHz": 0.184}, "H6": {"Vzz_1e21_V_per_m2": 2.9, "asymmetry": 0.1, "isotope": "2H", "quadrupole_coupling_size_MHz": 0.2, "highest_NQR_line_MHz": 0.155}, "H7": {"Vzz_1e21_V_per_m2": 2.77, "asymmetry": 0.21, "isotope": "2H", "quadrupole_coupling_size_MHz": 0.191, "highest_NQR_line_MHz": 0.153}, "H8": {"Vzz_1e21_V_per_m2": 3.17, "asymmetry": 0.19, "isotope": "2H", "quadrupole_coupling_size_MHz": 0.219, "highest_NQR_line_MHz": 0.175}, "H9": {"Vzz_1e21_V_per_m2": 2.66, "asymmetry": 0.06, "isotope": "2H", "quadrupole_coupling_size_MHz": 0.184, "highest_NQR_line_MHz": 0.141}, "H10": {"Vzz_1e21_V_per_m2": 3.48, "asymmetry": 0.15, "isotope": "2H", "quadrupole_coupling_size_MHz": 0.24, "highest_NQR_line_MHz": 0.19}, "H11": {"Vzz_1e21_V_per_m2": 2.9, "asymmetry": 0.08, "isotope": "2H", "quadrupole_coupling_size_MHz": 0.201, "highest_NQR_line_MHz": 0.155}, "B": {"Vzz_1e21_V_per_m2": 0.161, "asymmetry": 0.82, "Vzz_axis": "at 80° to its shortest bond (to F)", "isotope": "11B", "quadrupole_coupling_size_MHz": 0.158, "highest_NQR_line_MHz": 0.087}, "O1": {"Vzz_1e21_V_per_m2": 11.7, "asymmetry": 0.94, "isotope": "17O", "quadrupole_coupling_size_MHz": 7.25, "highest_NQR_line_MHz": 1.94}, "O2": {"Vzz_1e21_V_per_m2": -12.2, "asymmetry": 0.81, "isotope": "17O", "quadrupole_coupling_size_MHz": 7.56, "highest_NQR_line_MHz": 2.07}, "N1": {"Vzz_1e21_V_per_m2": -5.27, "asymmetry": 0.63, "isotope": "14N", "quadrupole_coupling_size_MHz": 2.6, "highest_NQR_line_MHz": 2.36}, "N2": {"Vzz_1e21_V_per_m2": -5.56, "asymmetry": 0.78, "isotope": "14N", "quadrupole_coupling_size_MHz": 2.75, "highest_NQR_line_MHz": 2.6}, "N3": {"Vzz_1e21_V_per_m2": -5.72, "asymmetry": 0.54, "isotope": "14N", "quadrupole_coupling_size_MHz": 2.83, "highest_NQR_line_MHz": 2.5}, "N4": {"Vzz_1e21_V_per_m2": 5.67, "asymmetry": 1.0, "isotope": "14N", "quadrupole_coupling_size_MHz": 2.8, "highest_NQR_line_MHz": 2.8}, "N5": {"Vzz_1e21_V_per_m2": -5.26, "asymmetry": 0.49, "isotope": "14N", "quadrupole_coupling_size_MHz": 2.6, "highest_NQR_line_MHz": 2.27}, "N6": {"Vzz_1e21_V_per_m2": -6.24, "asymmetry": 0.39, "isotope": "14N", "quadrupole_coupling_size_MHz": 3.09, "highest_NQR_line_MHz": 2.61}, "F1": {"Vzz_1e21_V_per_m2": 14.1, "asymmetry": 0.05}, "F2": {"Vzz_1e21_V_per_m2": 13.8, "asymmetry": 0.1}, "F3": {"Vzz_1e21_V_per_m2": 14.3, "asymmetry": 0.02}, "F4": {"Vzz_1e21_V_per_m2": 14.5, "asymmetry": 0.07}}}, "ground_state": {"method": "r²SCAN+rVV10", "program": "dft", "energy_above_hull_meV_per_atom": 88, "magnetic_order": "none"}, "notes_on_the_results": {"notes": ["By Löwdin's projections, B's p orbital along the axis of Vzz holds 0.51 electrons, and the two across it 0.52 each on average. These counts move charge from anions to cations, so they compare only between sites with like neighbours, and to about 0.03 electron. In our tests an imbalance of under 0.2 electron followed the gradient poorly.", "Where the asymmetry is near 1, Vzz's sign and axis say little.", "The remaining notes are on the crystal's structure and ground state.", "Its volume ends 8% smaller than in the measured structure from which it began. The calculation leaves out thermal and zero-point expansion."]}, "run_times": {"this_property": ["r²SCAN+rVV10 single point with electric field gradients (64 atoms, 80 k-points): 45 s on 16 vCPUs (Intel Xeon).", "r²SCAN+rVV10 single point (64 atoms, 80 k-points): 71 s on 16 vCPUs (Intel Xeon).", "Together these used 31 vCPU-minutes."]}}